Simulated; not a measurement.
{"formula": "PtInF6", "space_group": "P-1", "property": "lattice thermal conductivity", "of": {"temperature_K": 300}, "method": {"name": "the phonons' Boltzmann equation with three-phonon, four-phonon and isotope scattering but none by spins, and wave-like tunnelling between branches, on forces from r²SCAN", "program": "The DFT code, phono3py 4.13 and FourPhonon 1.3, with our own scripts for the force constants", "known_error": "In our test of r²SCAN near 300 K on 44 crystals that are bonded in three dimensions, it lay typically 13% above single crystals' measured values and 50% above polycrystals', and one in ten was off by a factor of 2. None of those was a metal or a magnet, or held hydrogen."}, "notes": ["The crystal is taken as perfectly ordered, and any mixing of its elements on one kind of site, as in a solid solution, would usually lower the conductivity, and greatly if their masses differ widely.", "The conductivity is a mean over directions, for the perfect lattice as it is at 0 K, whether or not that survives to this temperature.", "The force constants were fitted to the forces in 84 randomly displaced supercells, with Born charges found by perturbation theory with PBEsol+U, on the crystal as relaxed in that, with a U of 2.5 eV on Pt.", "The forces are those of the antiferromagnetic state that was calculated, at 0 K. Heat that the spins carry is left out, and so is their scattering of phonons. That scattering would lower the lattice's part, above all where the spins are disordered. In our test at 300 K, MnF₂, MnO and MnTe, and NiO and Fe₂O₃ with a U, came out at 0.7 to 1.4 times their measured conductivities, but Cr₂O₃ at 3.4 times.", "The strongest bonds set the cubic forces' share, which says little of a loosely held atom.", "The carriers' medians are weighted by the heat that each mode carries, and that of the free path needn't be the product of the other two. These medians follow whichever modes still carry the heat, so more scattering can raise them.", "The carriers' speed along a direction is only its part that way, and the figures that name no direction are of the mean.", "Branches are counted from the lowest at each wavevector.", "The phonons' mesh has 1,331 wavevectors, and a listed mode's share of the heat is that of all its equivalent wavevectors together. The modes nearest Γ also stand for the longer waves that the mesh misses, so their shares, and those of the lowest frequencies, depend on the mesh. The four-phonon rates are sampled at random, so the lifetime and share of a mode that is scattered mostly that way can be far off.", "Tunnelling between branches is in the conductivity, and is left out of the shares of the heat and of the medians.", "An element's sites are numbered in the order in which the structure lists them.", "The heat capacity and the diffusivity too are the vibrations' alone.", "Wavevectors q are in the reciprocal axes of the conventional cell.", "The values leave out spin–orbit coupling.", "The remaining notes are on the crystal's structure and ground state.", "With spin–orbit coupling a gap in r²SCAN is usually too narrow, so it needn't be nearer the real one than the gap without.", "The magnetic orders were compared without spin–orbit coupling, which is strong on Pt, and can change which is lowest.", "r²SCAN can choose the wrong magnetic order, or give one to a crystal that really has none."], "caution": "Some of these results are doubtful; see the notes after them.", "structure": {"cell": {"a": 5.022, "b": 5.111, "c": 5.601, "alpha": 89.51, "beta": 64.25, "gamma": 62.04}, "sites": [["Pt", "1a", 0, 0, 0], ["In", "1g", 0, 0.5, 0.5], ["F", "2i", 0.1462, 0.0969, 0.2463], ["F", "2i", 0.1668, 0.2333, 0.7544], ["F", "2i", 0.4807, 0.4216, 0.2618]], "relaxed_in": "r²SCAN", "starting_structure": "a calculated one from the Alexandria database"}, "values": {"conductivity_W_per_m_K": 5.3, "conductivity_by_axis_W_per_m_K": {"a": 3.9, "b": 5.5, "c": 7.1}, "principal_conductivities_W_per_m_K": [3.2, 5.5, 7.2], "isotopically_pure_conductivity_W_per_m_K": 5.3, "conductivity_in_100_nm_grains_W_per_m_K": 4.2, "conductivity_by_axis_within_one_100_nm_grain_W_per_m_K": {"a": 3.1, "b": 4.4, "c": 5.6}, "frequency_below_which_heat_is_carried_in_100_nm_grains_cm-1": {"50%": 56, "90%": 132}, "percent_of_heat_by_the_lowest_three_branches_in_100_nm_grains": 80, "lattice_thermal_diffusivity_mm2_per_s": 2.1, "isochoric_heat_capacity_MJ_per_m3_K": 2.54, "heat_carriers": {"median_free_path_nm": 17, "median_speed_km_per_s": 2.6, "median_lifetime_ps": 6.6, "percent_of_heat_capacity_that_carries_half_the_heat": 2.8}, "heat_carriers_along_the_best_direction": {"median_speed_km_per_s": 2.0, "median_lifetime_ps": 6.3, "percent_of_heat_capacity_that_carries_half_the_heat": 2.0}, "heat_carriers_along_the_worst_direction": {"median_speed_km_per_s": 1.6, "median_lifetime_ps": 7.2, "percent_of_heat_capacity_that_carries_half_the_heat": 0.99}, "frequency_below_which_heat_is_carried_cm-1": {"50%": 51, "90%": 122}, "percent_of_heat_by_frequency_cm-1": {"0 to 20": 13, "20 to 40": 24, "40 to 60": 25, "60 to 80": 18, "80 to 100": 6, "100 to 120": 4, "120 to 140": 4, "140 to 160": 1, "160 to 180": 1, "over 180": 5}, "percent_of_heat_by_branch": {"1": 29, "2": 31, "3": 24, "4": 2, "5": 2, "6": 3, "7 to 24": 10}, "modes_that_carry_the_most_heat": [{"branch": 2, "at": "q = (0, 1/11, 0)", "equivalent_wavevectors": 2, "frequency_cm-1": 17, "speed_km_per_s": 3.6, "lifetime_ps": 52, "percent_of_heat": 1.4}, {"branch": 3, "at": "q = (0, 0, 1/11)", "equivalent_wavevectors": 2, "frequency_cm-1": 21, "speed_km_per_s": 3.5, "lifetime_ps": 46, "percent_of_heat": 1.1}, {"branch": 3, "at": "q = (0, 1/11, 0)", "equivalent_wavevectors": 2, "frequency_cm-1": 18, "speed_km_per_s": 3.4, "lifetime_ps": 41, "percent_of_heat": 1.0}, {"branch": 3, "at": "q = (1/11, 1/11, 0)", "equivalent_wavevectors": 2, "frequency_cm-1": 20, "speed_km_per_s": 3.0, "lifetime_ps": 50, "percent_of_heat": 1.0}, {"branch": 3, "at": "q = (1/11, 0, 1/11)", "equivalent_wavevectors": 2, "frequency_cm-1": 19, "speed_km_per_s": 3.3, "lifetime_ps": 42, "percent_of_heat": 1.0}, {"branch": 1, "at": "q = (1/11, 1/11, 0)", "equivalent_wavevectors": 2, "frequency_cm-1": 13, "speed_km_per_s": 3.0, "lifetime_ps": 42, "percent_of_heat": 0.8}, {"branch": 2, "at": "q = (1/11, 0, 1/11)", "equivalent_wavevectors": 2, "frequency_cm-1": 17, "speed_km_per_s": 2.7, "lifetime_ps": 46, "percent_of_heat": 0.7}, {"branch": 2, "at": "q = (1/11, 1/11, 0)", "equivalent_wavevectors": 2, "frequency_cm-1": 18, "speed_km_per_s": 2.8, "lifetime_ps": 39, "percent_of_heat": 0.7}], "heat_capacity_weighted_anharmonic_linewidth_percent_of_frequency": 3.9, "cubic_forces_at_classical_thermal_displacements_percent_of_harmonic": 21, "four_phonon_percent_of_heat_carrying_phonons_scattering": 15, "tunnelling_percent_of_conductivity": 6}, "ground_state": {"method": "r²SCAN", "program": "dft", "energy_above_hull_meV_per_atom": 71, "magnetic_order": "antiferromagnetic"}, "notes_on_the_results": {"notes": ["Those differ slightly, which adds to the error of any difference between the runs, and can by itself fail a check.", "The direction of the lowest principal value lies 12° from the normal to b and c.", "The conductivity would be 19% higher without four-phonon scattering, and 1% lower in the relaxation-time approximation.", "Our own correction for the longest sound waves, which phono3py's mesh samples poorly, gives 7% of the conductivity.", "The grains' walls are taken to scatter every phonon. The conductivity in grains includes 0.31 W/(m K) of tunnelling, which was calculated again with the walls' scattering added to the modes' widths. The values by axis within one grain include tunnelling.", "Tunnelling isn't calculated again for the mean values without four-phonon scattering and with one isotope of each element, but is held at 0.31 W/(m K).", "By the fitted force constants, the lowest optical mode at Γ is 111 cm⁻¹, moving the atoms mostly along c, with 88% of its kinetic energy on F (82% on F3); and the lowest mode of the waves that double the cell, at q = (1/2, 0, 0), is 40 cm⁻¹, moving the atoms mostly along c, with 50% of its kinetic energy on Pt, 31% on In and 19% on F. Under 40 cm⁻¹ the fit can be off by tens of cm⁻¹, and can hide a weak instability. A mode can be low because its atoms are heavy, so these shares needn't show which atom is held most loosely.", "A separate calculation of its harmonic spectrum, by frozen waves, found no imaginary mode at its own wavevectors.", "The remaining notes are on the crystal's structure and ground state.", "Without a U, the gap in r²SCAN of a compound with moments on an open d shell can be several times too narrow."]}, "run_times": {"this_property": ["Drawing of randomly displaced supercells: 2 s on 4 vCPUs (AMD EPYC).", "r²SCAN single point, 3 runs (80 atoms, spin-polarised): from 69 s (2×2×2 k-mesh) to 1.7 min (12 k-points) on 16 vCPUs (AMD EPYC), summing to 4.4 min.", "r²SCAN single point, 87 runs (spin-polarised): from 9 s (48 atoms, 12 k-points) to 2.9 min (80 atoms, 8 k-points) on 16 vCPUs, summing to 43 min.", "PBEsol+U single point, 4 runs (16 atoms, spin-polarised): from 6 s (24 k-points, light settings) to 11 s (48 k-points) on 4 vCPUs (AMD EPYC), summing to 33 s.", "PBEsol+U single point (16 atoms, 168 k-points, spin-polarised): 16 s on 16 vCPUs (AMD EPYC).", "PBEsol+U search for the lowest filling of the orbitals, 2 runs (16 atoms, 12 k-points, spin-polarised, light settings): 3 to 4 s each on 4 vCPUs (AMD EPYC).", "PBEsol+U relaxation (16 atoms, 48 k-points, spin-polarised, 9 steps): 12 s on 16 vCPUs (AMD EPYC).", "PBEsol+U single point with band energies, 3 runs (16 atoms, 168 k-points, spin-polarised): from 11 s (bands at 24 k-points) to 19 s (bands at 45 k-points) on 16 vCPUs, summing to 47 s.", "PBEsol+U DFPT permittivity and Born charges with their ground state (16 atoms, 96 k-points, further k-points of its own for the field's response, spin-polarised): 38 s on 16 vCPUs (AMD EPYC).", "phono3py and FourPhonon, phonon Boltzmann transport with three-phonon scattering and randomly sampled four-phonon processes, after a fit of force constants to given forces (8 atoms, 1,331 three-phonon q-points): 8.8 min on 16 vCPUs (Intel Xeon).", "Together these used 15 vCPU-hours."]}}